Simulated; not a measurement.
{"formula": "ZnCr2Te4", "space_group": "Fd-3m", "property": "surface energy and work function", "of": {"face": "(1 1 0)", "terminations": ["Te, with Cr at 0.15 Å beneath it as cut", "ZnCrTe2, with Te at 1.86 Å beneath it as cut"]}, "method": {"name": "r²SCAN+rVV10 on a slab", "program": "dft", "known_error": "In our r²SCAN tests on four faces of Fe and Ni, work functions were 0.25 to 1.0 eV too low, and Fe's mean surface energy matched measurement; other magnets' are untested."}, "notes": ["The slab was started in the crystal's magnetic order, and no other was tried at the face.", "The surface stress is rough: in our test on one face of a metal, it went from 0.8 to 1.9 N/m with the mesh and the thickness.", "The moments are sizes, for each element's outermost atoms, however deep those lie. Each is within a sphere whose radius is about 0.4 of its atom's shortest bond, so a change in that bond at the face changes the value by that alone.", "The cut breaks 8.8 Cr–Te (2.74 Å) and 2.2 Zn–Te (2.64 Å) bonds per nm², for the two new faces together.", "The slab's two sides differ, so its energy and stress are their means, and any pair of numbers is in the order of the terminations.", "The slab is bare and stoichiometric. A learned potential (PET-OMat) chose its cut and starting positions, from which r²SCAN+rVV10 relaxed it, with its middle held. A reconstruction may have been missed, and no other thickness was tried.", "The values leave out spin–orbit coupling.", "The remaining notes are on the crystal's structure and ground state.", "r²SCAN+rVV10 can give a metal moments that are too large, or that the real one lacks, and can choose the wrong order."], "caution": "The crystal's structure or ground state is in some doubt; see the notes after the results.", "structure": {"origin_choice": 2, "cell": {"a": 11.343}, "sites": [["Zn", "8a", 0.125, 0.125, 0.125], ["Cr", "16d", 0.5, 0.5, 0.5], ["Te", "32e", 0.2592, 0.2592, 0.2592]], "relaxed_in": "r²SCAN+rVV10", "starting_structure": "a calculated one, made by putting other elements into a structure from the Materials Project or the Crystallography Open Database and relaxing it with the learned potential PET-OMat", "slab": {"atoms": 42, "thickness_A": 12.0, "surface_cell": {"a": 8.02, "b": 11.34, "gamma": 90.0}}}, "values": {"mean_surface_energy_J_per_m2": 0.73, "work_function_eV": [5.23, 4.91], "mean_tensile_surface_stress_averaged_over_directions_N_per_m": 0.3, "outer_atoms_move_out_from_slab_middle_A": [{"Te": 0.17}, {"Cr": -0.23, "Te": 0.15, "Zn": -0.69}], "moment_within_spheres_of_topmost_atoms_μB": [{"Cr": 3.29}, {"Cr": 3.44}], "their_moment_within_spheres_in_the_crystal_μB": [{"Cr": 3.11}, {"Cr": 3.11}]}, "ground_state": {"method": "r²SCAN+rVV10", "program": "dft", "energy_above_hull_meV_per_atom": 0, "magnetic_order": "ferromagnetic"}, "notes_on_the_results": {"notes": ["Another cut of this face gives 0.8 J/m², as the mean of its two sides.", "The remaining notes are on the crystal's structure and ground state.", "The ground state's bands, in r²SCAN+rVV10, touch or overlap only slightly, and that functional can close a real gap.", "Spin–orbit coupling takes the ground state's density of states at the Fermi level from 0.02 to 0.11 per eV per atom."]}, "run_times": {"this_property": ["The learned potential PET-OMat, first guess at the structure, which DFT may not use (14 atoms): 9 s on 4 vCPUs (Intel Xeon).", "The learned potential PET-OMat, screening and relaxations of candidate slabs, 3 runs (at most 96 atoms): from 73 s (1 face) to 3.6 min (8 faces) on 16 vCPUs, summing to 6.3 min.", "r²SCAN+rVV10 relaxation in a fixed cell, 5 runs (spin-polarised, cell with vacuum): from 57 s (28 atoms, 25 k-points, 5 steps) to 5.1 min (42 atoms, 20 k-points, 6 steps) on 16 vCPUs (AMD EPYC), summing to 12 min.", "r²SCAN+rVV10 single point, 9 runs (spin-polarised): from 49 s (28 atoms, 49 k-points, cell with vacuum) to 6.4 min (28 atoms, 280 k-points) on 16 vCPUs (AMD EPYC), summing to 20 min.", "Together these used 10 vCPU-hours.", "These runs were for 5 cuts of its faces together."]}}